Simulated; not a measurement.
{"formula": "NiAuSb4", "space_group": "P2_1/c", "property": "relaxed structure and formation energy", "method": {"name": "r²SCAN", "program": "dft", "known_error": "On compounds other than oxides and halides in our tests, it missed measured formation enthalpies by 0.06 eV per atom and volumes by 1.6% on average. Its competing phases and elements may have used any of our builds. Put on one zero, their energies agreed within 0.13 meV per atom in nine of ten, but about one magnetic run in fifty ended in another state."}, "notes": ["A learned potential took the relaxation's first steps, and DFT finished it. No distortion of lower symmetry was looked for, except any that an order of spins or orbitals brings, so the crystal may be unstable against one.", "The values with spin–orbit coupling rest on a further run, with no atom moved. All the others leave it out.", "The hull is built from a list of measured and predicted phases of these elements, in the same method. Most of those were relaxed by a learned potential and then loosely by DFT, which in a few left the potential's cell as it was.", "In our tests the cohesive energies of 22 transition metals missed by 0.4 eV per atom on average, and a compound carries its elements' errors in proportion.", "The states at the Fermi level are averaged over about 0.1 eV.", "A label such as Sb1 counts that element's sites, in the structure's order.", "The formation energy is relative to ferromagnetic fcc Ni, fcc Au and rhombohedral Sb.", "Our list of phases has no other structure of this formula, so none was compared."], "structure": {"cell": {"a": 6.503, "b": 6.48, "c": 6.489, "beta": 90.29}, "sites": [["Ni", "2a", 0, 0, 0], ["Au", "2d", 0.5, 0, 0.5], ["Sb", "4e", 0.1104, 0.1368, 0.6373], ["Sb", "4e", 0.3563, 0.6168, 0.6165]], "relaxed_in": "r²SCAN", "before_relaxation": {"source": "a calculated one from the Alexandria database", "space_group": "P2_1/c", "cell": {"a": 6.556, "b": 6.525, "c": 6.535, "beta": 90.39}, "sites": [["Ni", "2a", 0, 0, 0], ["Au", "2d", 0.5, 0, 0.5], ["Sb", "4e", 0.1105, 0.1378, 0.6388], ["Sb", "4e", 0.355, 0.6172, 0.6167]]}}, "values": {"formation_energy_eV_per_atom": -0.115, "energy_above_hull_meV_per_atom": 11, "cohesive_energy_eV_per_atom": 3.16, "band_gap_eV": 0.0, "states_at_fermi_level_per_eV_per_atom": 0.49, "unenhanced_sommerfeld_coefficient_mJ_per_K2_per_mol_of_atoms": 1.15, "density_g_per_cm3": 9.02, "volume_Å3_per_atom": 22.78, "magnetic_order": "none", "formation_energy_with_spin_orbit_eV_per_atom": -0.122, "band_gap_with_spin_orbit_eV": 0.0, "states_at_fermi_level_with_spin_orbit_per_eV_per_atom": 0.5, "dimensions_of_bonding": 3, "is_polar": false, "nearest_neighbours_Å": {"Ni–Sb": 2.55, "Au–Sb": 2.76}, "neighbours": {"Ni": "6 Sb (2 at 2.55 and 4 at 2.62 Å) [octahedron, angles 83 to 97°]", "Au": "6 Sb (4 at 2.76 and 2 at 2.83 Å) [octahedron, angles 83 to 97°]", "Sb1": "2 Ni at 2.62 Å, 1 Au at 2.83 Å and 1 Sb at 2.89 Å", "Sb2": "1 Ni at 2.55 Å, 2 Au at 2.76 Å and 1 Sb at 2.85 Å"}, "lowest_mixture_of_other_formulas": [{"formula": "AuSb2", "space_group": "Pa-3", "share_of_atoms": 0.5, "formation_energy_eV_per_atom": -0.059, "structure_is_from": "the Materials Project"}, {"formula": "NiSb2", "space_group": "Pnnm", "share_of_atoms": 0.5, "formation_energy_eV_per_atom": -0.193, "structure_is_from": "the Materials Project"}], "energy_above_that_mixture_meV_per_atom": 11}, "notes_on_the_results": {"notes": ["The relaxed crystal is itself among the listed phases, one from Alexandria.", "No lower state came from starting with parallel or opposed spins."]}, "run_times": {"relaxation_and_ground_state": ["The learned potential PET-OMat, first guess at the structure, which DFT may not use (12 atoms): 8 s on 4 vCPUs (Intel Xeon).", "r²SCAN single point, 9 runs: from 23 s (12 atoms, 36 k-points, spin-polarised) to 95 s (24 atoms, 64 k-points, spin-polarised, light settings) on 4 vCPUs, summing to 7.1 min.", "r²SCAN single point, 2 runs (24 atoms, spin-polarised, light settings): 24 s (4×4×4 k-mesh) and 78 s (64 k-points) on 16 vCPUs.", "r²SCAN relaxation (12 atoms, 128 k-points, 8 steps): 89 s on 4 vCPUs (Intel Xeon Platinum 8488C).", "r²SCAN single point with band energies (12 atoms, 180 k-points, bands at 236 k-points): 3 s on one H100 GPU.", "r²SCAN single point with density of states (12 atoms, 90 k-points, 720-point k-mesh for the density of states): 32 s on 4 vCPUs (Intel Xeon 6975P-C).", "r²SCAN+SOC single point with density of states (12 atoms, 90 k-points, 720-point k-mesh for the density of states): 2.9 min on 16 vCPUs (Intel Xeon).", "Together these used 1.8 vCPU-hours and 3 s of an H100."]}}